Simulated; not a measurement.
{"formula": "Rb2WSe4", "space_group": "Pnma", "property": "electronic permittivity and Born charges", "method": {"name": "HSE06 perturbation theory, with the ions held, on the structure from r²SCAN+rVV10", "program": "dft", "known_error": "In our tests of HSE06 on 19 crystals without moments, the electronic permittivity was typically 2% from the measured one, and at worst 35% too low."}, "notes": ["Those differ slightly, which adds to the error of any difference between the runs, and can by itself fail a check.", "The indices and the reflectance, at normal incidence, hold well below the gap and above the vibrations, and the polarisability is by Clausius and Mossotti's relation. A single permittivity is a mean over directions, and the single index and the reflectance follow from the mean electronic permittivity. The principal indices are listed lowest first, and the birefringence is their spread.", "Tensors have x along a and y in the plane of a and b, and a Born tensor is that of the atom at its site's listed position, with a row for each direction of the field. An element's sites are numbered in the structure's order.", "The structure's stability wasn't tested in HSE06.", "The values leave out spin–orbit coupling.", "The remaining notes are on the crystal's structure and ground state.", "The gap in r²SCAN+rVV10 is typically 20 to 30% too narrow, by our tests."], "caution": "Some of these results are doubtful; see the notes after them.", "values": {"electronic_permittivity": 4.55, "refractive_index": 2.13, "principal_refractive_indices": [2.088, 2.128, 2.178], "birefringence": 0.09, "reflectance_below_the_gap": 0.131, "electronic_polarisability_Å3_per_formula_unit": 29.8, "electronic_permittivity_tensor": [[4.36, 0, 0], [0, 4.75, 0], [0, 0, 4.53]], "born_charges_e": [{"site": "Rb1", "mean": 1.34, "tensor": [[1.18, 0, 0.1], [0, 1.46, 0], [0.18, 0, 1.39]]}, {"site": "Rb2", "mean": 1.28, "tensor": [[1.45, 0, 0.01], [0, 1.16, 0], [0, 0, 1.21]]}, {"site": "W", "mean": 2.48, "tensor": [[2.5, 0, 0.11], [0, 2.67, 0], [-0.02, 0, 2.29]]}, {"site": "Se1", "mean": -1.3, "tensor": [[-0.49, 0, -0.48], [0, -0.48, 0], [-0.3, 0, -2.94]]}, {"site": "Se2", "mean": -1.28, "tensor": [[-2.94, 0, -0.37], [0, -0.39, 0], [-0.47, 0, -0.53]]}, {"site": "Se3", "mean": -1.26, "tensor": [[-0.85, 0.78, 0.48], [0.91, -2.21, -0.85], [0.38, -0.82, -0.72]]}]}, "structure": {"cell": {"a": 9.983, "b": 7.243, "c": 12.764}, "sites": [["Rb", "4c", 0.0455, 0.25, 0.1593], ["Rb", "4c", 0.3393, 0.25, 0.8883], ["W", "4c", 0.2493, 0.25, 0.5722], ["Se", "4c", 0.2139, 0.25, 0.3929], ["Se", "4c", 0.4775, 0.25, 0.612], ["Se", "8d", 0.1481, 0.5071, 0.644]], "relaxed_in": "r²SCAN+rVV10", "starting_structure": "a calculated one from the Materials Project"}, "ground_state": {"method": "r²SCAN+rVV10", "program": "dft", "energy_above_hull_meV_per_atom": 0, "magnetic_order": "none"}, "notes_on_the_results": {"notes": ["The field's k-mesh was a little too coarse. So HSE06's response is corrected by two thirds of the change that r²SCAN shows from that mesh to a converged one, since HSE06's electronic permittivity changed by about that share in our tests. Uncorrected, the mean electronic permittivity is 4.48."]}, "run_times": {"this_property": ["HSE06 single point (28 atoms, 8 k-points): 38 s on 16 vCPUs (AMD EPYC).", "HSE06 DFPT permittivity and Born charges with their ground state (28 atoms, 8 k-points): 69 min on 32 vCPUs (Intel Xeon).", "r²SCAN DFPT permittivity and Born charges with their ground state (28 atoms, 8 k-points): 8.2 min on 16 vCPUs (Intel Xeon).", "r²SCAN DFPT permittivity and Born charges with their ground state (28 atoms, 24 k-points, further k-points of its own for the field's response): 6 s on one H100 GPU.", "Together these used 39 vCPU-hours and 6 s of an H100."]}}